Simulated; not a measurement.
{"formula": "CaGe2O5", "space_group": "C2/c", "property": "large polarons", "method": {"name": "r²SCAN, by Fröhlich's model and Feynman's solution of it, from the band masses, the Born charges and the vibrations at Γ", "program": "dft", "known_error": "In our tests on six simple semiconductors and halides, the electrons' coupling lay within 20% of the value that follows from measurements in five (listed by Devreese, arXiv:cond-mat/0004497) and was half of it in CuCl (whose measured phonon we took from memory), and holes, edges of d or f bands and compounds of Pb, Bi or Po weren't tested."}, "notes": ["Masses are in electron masses, at the polar phonons' energy from each band edge, and α is the Fröhlich coupling. The model leaves out short-range forces, which can trap a carrier whatever its α.", "Here k is in the reciprocal vectors of the cell that is given.", "The remaining notes are on the crystal's structure and ground state.", "A measured crystal that otherwise matches it is reported with a distortion to a lower symmetry, which the calculated one lacks.", "The gap in r²SCAN is typically 20 to 30% too narrow, by our tests."], "structure": {"cell": {"a": 6.559, "b": 8.786, "c": 6.887, "beta": 113.22}, "sites": [["Ca", "4e", 0, 0.3291, 0.25], ["Ge", "4a", 0, 0, 0], ["Ge", "4e", 0, 0.685, 0.25], ["O", "4e", 0, 0.0689, 0.25], ["O", "8f", 0.1055, 0.2019, 0.6017], ["O", "8f", 0.1934, 0.44, 0.9266]], "relaxed_in": "r²SCAN", "starting_structure": "a calculated one from the Materials Project"}, "values": {"electron_frohlich_coupling": 1.66, "electron_polaron_binding_meV": 119, "electron_polaron_mass_m_e": 0.49, "hole_frohlich_coupling": 4.96, "hole_polaron_binding_meV": 379, "hole_polaron_mass_m_e": null, "mean_longitudinal_polar_phonon_meV": 70}, "ground_state": {"method": "r²SCAN", "program": "dft", "energy_above_hull_meV_per_atom": 0, "magnetic_order": "none"}, "notes_on_the_results": {"notes": ["ε∞ is 3.54 and ε₀ is 11.3, and 1/ε∞ − 1/ε₀, as a mean over directions, is 0.194. The longitudinal polar modes that screen most lie between 45 and 105 meV.", "Electrons, at Γ: the conductivity mass is 0.36, and α uses ⟨√m⟩² = 0.36. Summed over the polar modes, α is 1.66, and with a mean phonon of 70 meV the length √(ħ/2mω) is 12.3 Å. The polaron is bound by 119 meV, and its mass is 0.49.", "Holes, at a point near k = (0.33, 0.04, −0.2): the conductivity mass is 2.9, and α uses ⟨√m⟩² = 3.3. Summed over the polar modes, α is 4.96, and with a mean phonon of 71 meV the length √(ħ/2mω) is 4.1 Å. The polaron is bound by 379 meV, and its mass is 17. With the band's anisotropy, the coupling is taken to add to the polaron's mass as α = 5.71 would in a round band. By direction and band, the masses run from about 1.6 to 6.7 or more, so one mass stands for them only roughly. The polaron's mass counts as no value, since at so strong a coupling it rises steeply with any error in α, and the carrier may trap itself. At Γ the valence bands are within 0.03 eV of this edge, which a parabola with that conductivity mass wouldn't be, so the holes' values are rough."]}, "run_times": {"this_property": ["r²SCAN DFPT Γ-point phonons, permittivity and Born charges with their ground state (16 atoms, 48 k-points, 360-point k-mesh for the field's response in a reduced basis): 3.9 min on 16 vCPUs (AMD EPYC).", "r²SCAN single point with band energies, 2 runs (16 atoms, 48 k-points): 9 s (bands at 105 k-points) and 22 s (bands at 393 k-points) on 16 vCPUs.", "r²SCAN single point with band energies (16 atoms, 48 k-points, bands at 1 k-point): 3 s on 4 vCPUs (AMD EPYC).", "Together these used 71 vCPU-minutes."]}}